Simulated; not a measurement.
{"formula": "Rb2CdSiTe4", "space_group": "I-42m", "property": "band gap", "method": {"name": "HSE06, without phonons or spin–orbit coupling, but for the values that name the coupling", "program": "dft", "known_error": "In our tests on 150 semiconductors to which it gave 1 to 4 eV, HSE06 missed the measured gap by 0.3 eV on average, and was up to about 1 eV too narrow in ionic ones."}, "notes": ["The change that spin–orbit coupling makes to the gap is from HSE06 made self-consistent with it.", "In our tests on 16 gaps under 4 eV, HSE06 with the coupling was 0.2 eV narrower than measured on average, and it can be 1 eV narrower in an ionic crystal.", "Coordinates of k are in the reciprocal axes of the conventional cell."], "values": {"band_gap_eV": 1.87, "gap_type": "indirect", "valence_top_at": "Γ", "conduction_bottom_at": "zone-boundary point k = (1, 0, 0)", "least_direct_gap_eV": 2.02, "least_direct_gap_at": "zone-boundary point k = (1, 0, 0)", "band_gap_with_spin_orbit_eV": 1.6, "least_direct_gap_with_spin_orbit_eV": 1.95}, "structure": {"cell": {"a": 8.746, "c": 7.229}, "sites": [["Rb", "4c", 0, 0.5, 0], ["Cd", "2a", 0, 0, 0], ["Si", "2b", 0, 0, 0.5], ["Te", "8i", 0.162, 0.162, 0.2824]], "relaxed_in": "r²SCAN+rVV10", "starting_structure": "a calculated one, made by putting other elements into a structure from the Materials Project or the Crystallography Open Database and relaxing it with the learned potential PET-OMat"}, "ground_state": {"method": "r²SCAN+rVV10", "program": "dft", "energy_above_hull_meV_per_atom": 0, "band_gap_eV": 1.44, "band_gap_with_spin_orbit_eV": 1.19, "magnetic_order": "none"}, "run_times": {"this_property": ["HSE06 single point with band energies (8 atoms, 63 k-points, bands at 5 k-points): 26 s on 16 vCPUs (Intel Xeon).", "HSE06 single point with band energies (8 atoms, 3×3×3 k-mesh, bands at 1 k-point): 16 s on 16 vCPUs (AMD EPYC).", "HSE06+SOC single point with band energies (8 atoms, 3×3×3 k-mesh, bands at 1 k-point): 2.1 min on 16 vCPUs (AMD EPYC 9R45).", "Together these used 45 vCPU-minutes."]}}